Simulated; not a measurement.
{"formula": "AlTiNbO6", "space_group": "P4_2nm", "property": "band gap under pressure", "method": {"name": "r²SCAN, from cells of slightly less and more volume with the shape and atoms relaxed, at 0 K", "program": "dft", "known_error": "In our tests of r²SCAN on nine mostly stiff crystals without moments, the gap's dE/d ln V was on average 1.0 eV from the measured one and its dE/dP 7 meV per GPa, though a soft crystal's error per GPa can be many times that."}, "notes": ["The remaining notes are on the crystal's structure and ground state.", "The gap in r²SCAN is typically 20 to 30% too narrow, by our tests."], "caution": "Some of these results are doubtful; see the notes after them.", "values": {"gap_slope_with_pressure_meV_per_GPa": 1.3, "gap_slope_with_log_volume_eV": -0.29, "least_direct_gap_slope_with_log_volume_eV": -0.29, "hydrostatic_bulk_modulus_GPa": 230}, "structure": {"cell": {"a": 4.578, "c": 8.86}, "sites": [["Al", "2a", 0, 0, 0], ["Ti", "2a", 0, 0, 0.3308], ["Nb", "2a", 0, 0, 0.666], ["O", "4c", 0.1913, 0.1913, 0.1625], ["O", "4c", 0.1953, 0.1953, 0.8384], ["O", "4c", 0.2006, 0.2006, 0.4989]], "relaxed_in": "r²SCAN", "starting_structure": "a guess, made by putting other elements into a known structure and scaling its cell"}, "ground_state": {"method": "r²SCAN", "program": "dft", "energy_above_hull_meV_per_atom": 36, "band_gap_eV": 2.36, "magnetic_order": "none"}, "notes_on_the_results": {"notes": ["With 2% less and more volume (steps of 0.02 in ln V), and the shape and atoms relaxed, the pressure changes by +4.82 and −4.36 GPa, which is a bulk modulus of 230 GPa. Each 1% of volume changes a by 0.40% and c by 0.20%.", "The r²SCAN gap changes by +9 meV when squeezed and by −3 meV when stretched, so dE/d ln V is −0.29 eV and dE/dP is 1.3 meV per GPa. The two sides differ, so that slope is rough.", "The gap stays direct, so the least direct gap has nearly the same slope.", "A small strain leads to a lower energy, so the structure may be unstable, and these results are for it with its symmetry kept.", "A slope of under 1 eV in the volume is within the method's error, so even its sign is unsure."]}, "run_times": {"this_property": ["r²SCAN relaxation in a fixed cell, 5 runs (18 atoms, 192 k-points): from 12 s (4 steps) to 25 s (6 steps) on 16 vCPUs (Intel Xeon), summing to 92 s.", "r²SCAN single point with band energies, 3 runs (18 atoms, 75 k-points, bands at 30 k-points): 19 to 20 s each on 4 vCPUs (Intel Xeon), summing to 59 s.", "Together these used 28 vCPU-minutes."]}}